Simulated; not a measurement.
{"material": "amorphous SiO₂/largely crystalline HfO₂ with an oxide layer of 75% Dy and 25% Y", "family": "dipole layers between amorphous silica and largely crystalline hafnia", "design": {"dopant": "Y", "codopant": "Dy", "share": 75}, "added_cations_1e14_per_cm2": {"Dy": 5.44, "Y": 1.81}, "method": "Learned potentials made this structure. NEP89 quenched the two films, and PET-MAD relaxed them, and then, with every mass set to 25 u, melted the middle of the stack at 5000 K, held it at 3200 K for 4.5 ps, cooled it to 1400 K in 9 ps and then to 100 K, and relaxed it. r²SCAN in our DFT code at 500 eV (PAW, Γ point, dipole correction) then relaxed it for up to 12 steps, towards 0.12 eV/Å. Atoms tagged 0 stayed where the potentials put them, and those tagged 2 moved as one body. The undoped stacks' and crystalline oxides' values were calculated beforehand in our DFT code, with the same PAW files. A threshold shift is the vacuum step of a blank, which is the same stack with a layer of HfO₂, less this stack's. The learned potential is poor for open 4f shells, so it melted Y in place of Dy, and only the DFT relaxation tells the two apart. There Dy is trivalent, with its 4f electrons held in the core, so their levels are left out of the gap.", "check_against_measurements": "This method missed its check: for six elements, differences between mean shifts were 0.32 V off, where 0.25 was allowed and predicting no change gives 0.44. That supports a large change's direction, and not its size. The other quantities are unchecked. Measured with Dy alone, in other stacks: about −0.25 V from a 1 nm cap, of which an unknown share reached the interface (Van Elshocht et al., Journal of Vacuum Science and Technology B 27, 209, 2009). Measured with Y alone, in other stacks: −0.14 V for 0.1 nm of its oxide, and −0.22 V for 0.7 nm (Zheng et al., IEEE Transactions on Electron Devices, 2022).", "limits": "There is no silicon channel, gate metal or fixed charge, and the layer was put at the interface by hand. The potentials have no explicit long-range electrostatics. PET-MAD's energies favour large dipoles more than r²SCAN's do, so it probably exaggerates differences between layers. The slab's free faces can set its gap. The melt's height is fixed by an assumed volume for each oxide, which the added thickness mostly repeats.", "note": "This is one small glass. Its step scatters from glass to glass by 0.6 to 1.2 V, depending on the layer, so only the mean of many is a prediction. A state's shares are as our DFT code divides it among the atoms, and another division would give other shares.", "caution": "Some of these results are doubtful; see the notes after them.", "zero_of_the_shifts": "The blank only adds HfO₂ to HfO₂, which should shift nothing, yet its vacuum step lies 0.26 ± 0.05 V from that of the stack with no layer, for an unknown cause. So the zero of these shifts is unsure by about that much, and those from the blank were mostly more negative than the measured ones.", "threshold_shift_of_all_cells_V": {"mean": -0.321, "standard_error": 0.068, "cells": 128, "mean_from_the_stack_with_no_layer": -0.056}, "r2SCAN": {"vacuum_step_hafnia_less_silica_eV": -1.161, "slab_gap_eV": 3.916, "highest_filled_state_shares": {"O": 0.96, "Si": 0.0, "Hf": 0.02, "Y": 0.0, "Dy": 0.02}, "lowest_empty_state_shares": {"O": 0.39, "Si": 0.0, "Hf": 0.61, "Y": 0.0, "Dy": 0.0}, "threshold_shift_V": -0.465, "largest_force_left_eV_per_angstrom": 0.101, "dopants": {"Dy": {"effective_coordination_number": 5.19, "oxygen_bond_angstrom": 2.273, "share_of_its_oxygens_on_Si": 0.42, "share_of_its_oxygens_on_Hf": 0.58}, "Y": {"effective_coordination_number": 5.65, "oxygen_bond_angstrom": 2.288, "share_of_its_oxygens_on_Si": 0.25, "share_of_its_oxygens_on_Hf": 0.67}}, "Si_O_Si_bridges": 43, "oxygens_on_one_Si": 10, "O_O_bonds": 0}, "structure_from_the_learned_potentials": {"cell_angstrom": [10.5, 10.5, 29.0], "elements": "O Si O O O O O O O O O O O Si Si Si O O Si Si O O O O Si Si O Si Si O Si O Si O O O O Si O Si Si O O O Si O O O O O Si O O O O O O O Si O Si O Si O O Si Si Si Si O O O O Hf O O O Hf O O O Hf O O Hf O O Hf Hf O O Hf O O O O Hf O O O O Hf Hf O Hf O Hf Hf O Hf O O O Hf O O Hf O O Hf O O O Hf Hf O Hf O O O O Hf Hf O O Hf O O O O O Hf O O Y O Y O Dy O O O O O Dy O O Dy Dy O O Dy O Dy", "tags": "10011000111011110011001000001110011011000111110101101001111000011100110012112122211122112221111112212122222121121222112122112111221221122111222111111111111111111111", "positions_angstrom": [[7.797, 0.26, 10.988], [8.002, 7.991, 5.937], [7.133, 3.147, 7.308], [7.953, 6.545, 9.356], [1.234, 6.292, 10.801], [8.863, 3.274, 5.4], [6.727, 7.056, 5.55], [1.797, 2.548, 8.387], [9.226, 8.82, 9.819], [5.376, 5.99, 12.763], [2.864, 8.026, 9.577], [3.029, 1.208, 6.473], [0.096, 3.514, 10.071], [7.51, 1.816, 11.203], [10.294, 3.271, 11.621], [6.451, 10.27, 15.793], [7.755, 9.486, 5.275], [6.931, 1.698, 5.051], [4.934, 5.153, 11.481], [3.672, 10.075, 12.074], [6.109, 5.636, 7.683], [7.339, 0.576, 7.412], [8.786, 2.697, 11.804], [2.779, 5.827, 8.289], [5.842, 5.8, 6.096], [6.678, 1.872, 8.178], [9.803, 2.257, 7.856], [6.895, 0.259, 5.853], [4.283, 8.79, 9.36], [6.751, 9.41, 14.45], [0.964, 6.039, 12.425], [10.271, 7.116, 8.068], [10.006, 3.238, 6.537], [6.783, 1.346, 15.531], [4.576, 3.577, 11.739], [5.298, 10.439, 5.855], [6.051, 5.212, 10.293], [4.98, 2.425, 12.809], [10.113, 4.796, 6.983], [2.876, 5.554, 6.689], [8.895, 7.682, 8.727], [0.065, 4.588, 12.508], [0.42, 9.66, 14.694], [4.502, 9.669, 10.716], [8.718, 9.443, 11.221], [2.113, 10.33, 11.678], [8.03, 8.326, 7.522], [3.639, 5.771, 10.762], [1.516, 6.285, 6.104], [7.009, 2.246, 9.727], [0.723, 0.562, 11.51], [4.183, 9.732, 8.021], [4.009, 7.41, 15.738], [0.881, 2.665, 5.888], [4.234, 6.1, 5.965], [10.022, 10.106, 12.018], [3.714, 8.907, 13.205], [4.243, 1.014, 12.529], [2.562, 6.447, 9.81], [3.01, 3.944, 6.496], [10.464, 6.344, 6.644], [6.355, 4.455, 5.281], [4.367, 0.51, 7.058], [0.219, 7.263, 13.17], [0.368, 0.923, 9.952], [6.361, 6.293, 9.144], [2.219, 2.569, 6.807], [7.271, 3.165, 5.695], [0.377, 2.271, 9.062], [5.489, 7.687, 9.24], [9.401, 7.14, 5.638], [5.075, 1.674, 7.961], [0.432, 7.146, 20.003], [9.17, 10.073, 23.521], [3.886, 1.62, 20.185], [0.737, 2.064, 12.258], [5.67, 8.61, 22.128], [9.001, 6.124, 19.722], [2.17, 0.833, 21.941], [2.17, 3.358, 22.129], [7.42, 0.867, 23.897], [9.308, 5.927, 16.341], [1.8, 1.477, 17.776], [9.423, 4.949, 18.2], [7.419, 7.491, 22.417], [3.918, 6.117, 23.888], [8.103, 4.055, 16.193], [7.276, 3.445, 18.005], [2.17, 10.075, 23.522], [3.921, 8.925, 23.948], [9.168, 0.827, 21.938], [7.144, 8.631, 18.549], [10.345, 10.046, 18.752], [7.355, 7.324, 20.284], [1.318, 4.414, 19.312], [2.771, 3.873, 16.367], [5.797, 0.863, 19.794], [3.92, 0.867, 23.892], [2.17, 8.608, 22.13], [0.26, 7.419, 16.388], [5.67, 6.084, 21.936], [2.319, 5.949, 19.818], [3.92, 2.242, 22.422], [9.17, 3.353, 22.132], [5.67, 4.826, 23.518], [7.417, 3.677, 23.947], [3.918, 7.494, 22.419], [9.157, 0.964, 19.691], [7.419, 8.925, 23.944], [3.887, 8.743, 17.613], [7.596, 10.115, 19.775], [0.421, 3.674, 23.947], [7.201, 4.884, 19.471], [5.671, 10.076, 23.521], [9.171, 8.604, 22.129], [0.417, 6.115, 23.897], [0.736, 8.351, 18.175], [5.254, 9.628, 18.89], [9.173, 6.077, 21.936], [2.107, 0.816, 19.655], [2.164, 6.082, 21.938], [3.92, 3.676, 23.947], [7.421, 2.112, 20.313], [1.202, 0.572, 15.893], [0.419, 7.488, 22.422], [8.896, 7.481, 18.21], [5.543, 6.098, 19.847], [2.112, 9.28, 16.648], [0.42, 8.924, 23.949], [7.419, 6.118, 23.889], [4.876, 10.167, 16.302], [2.169, 4.826, 23.52], [7.419, 2.24, 22.423], [5.554, 7.225, 18.099], [4.06, 4.973, 19.199], [0.42, 2.239, 22.421], [5.67, 3.359, 22.127], [6.581, 2.105, 12.509], [5.619, 4.084, 16.977], [0.431, 1.821, 20.297], [5.672, 0.833, 21.94], [9.17, 4.825, 23.521], [0.418, 0.865, 23.893], [4.745, 2.995, 14.268], [9.03, 8.519, 14.121], [8.043, 8.413, 12.21], [0.495, 3.4, 17.633], [3.955, 7.253, 20.414], [5.435, 7.702, 13.999], [0.224, 4.715, 15.674], [8.103, 6.848, 15.093], [2.515, 7.032, 18.079], [9.011, 2.216, 18.154], [10.359, 2.036, 15.46], [8.353, 2.582, 14.775], [7.471, 9.623, 16.884], [2.578, 1.507, 14.99], [4.045, 5.486, 16.975], [1.766, 3.639, 14.496], [2.476, 9.441, 19.095], [2.18, 5.702, 13.462], [1.861, 7.922, 14.747], [5.952, 1.874, 18.123], [4.481, 2.207, 16.262]]}, "structure_after_r2SCAN": {"cell_angstrom": [10.5, 10.5, 29.0], "elements": "O Si O O O O O O O O O O O Si Si Si O O Si Si O O O O Si Si O Si Si O Si O Si O O O O Si O Si Si O O O Si O O O O O Si O O O O O O O Si O Si O Si O O Si Si Si Si O O O O Hf O O O Hf O O O Hf O O Hf O O Hf Hf O O Hf O O O O Hf O O O O Hf Hf O Hf O Hf Hf O Hf O O O Hf O O Hf O O Hf O O O Hf Hf O Hf O O O O Hf Hf O O Hf O O O O O Hf O O Y O Y O Dy O O O O O Dy O O Dy Dy O O Dy O Dy", "tags": "10011000111011110011001000001110011011000111110101101001111000011100110012112122211122112221111112212122222121121222112122112111221221122111222111111111111111111111", "positions_angstrom": [[7.656, 0.175, 11.083], [8.002, 7.991, 5.937], [7.133, 3.147, 7.308], [7.951, 6.555, 9.367], [1.222, 6.143, 10.68], [8.863, 3.274, 5.4], [6.727, 7.056, 5.55], [1.797, 2.548, 8.387], [9.198, 8.875, 9.761], [5.426, 5.827, 12.744], [2.825, 8.039, 9.524], [3.029, 1.208, 6.473], [0.0, 3.411, 10.053], [7.455, 1.753, 11.214], [10.275, 3.143, 11.601], [6.603, 10.22, 15.532], [7.755, 9.486, 5.275], [6.931, 1.698, 5.051], [4.912, 5.12, 11.419], [3.686, 10.022, 11.999], [6.109, 5.636, 7.683], [7.339, 0.576, 7.412], [8.792, 2.52, 11.892], [2.779, 5.827, 8.289], [5.842, 5.8, 6.096], [6.678, 1.872, 8.178], [9.803, 2.257, 7.856], [6.895, 0.259, 5.853], [4.27, 8.762, 9.321], [6.947, 9.41, 14.174], [0.978, 5.891, 12.301], [10.271, 7.116, 8.068], [10.006, 3.238, 6.537], [6.885, 1.311, 15.295], [4.431, 3.557, 11.555], [5.298, 10.439, 5.855], [6.036, 5.172, 10.243], [4.859, 2.444, 12.658], [10.113, 4.796, 6.983], [2.876, 5.554, 6.689], [8.895, 7.682, 8.727], [0.055, 4.47, 12.446], [0.549, 9.534, 14.406], [4.526, 9.642, 10.654], [8.656, 9.39, 11.193], [2.099, 10.179, 11.631], [8.03, 8.326, 7.522], [3.691, 5.93, 10.765], [1.516, 6.285, 6.104], [7.078, 2.206, 9.714], [0.731, 0.451, 11.446], [4.183, 9.732, 8.021], [4.17, 7.287, 15.453], [0.881, 2.665, 5.888], [4.234, 6.1, 5.965], [9.965, 10.084, 11.955], [3.815, 8.841, 13.098], [4.201, 1.001, 12.376], [2.563, 6.456, 9.779], [3.01, 3.944, 6.496], [10.464, 6.344, 6.644], [6.355, 4.455, 5.281], [4.367, 0.51, 7.058], [0.28, 7.153, 12.999], [0.418, 0.834, 9.884], [6.364, 6.286, 9.137], [2.219, 2.569, 6.807], [7.271, 3.165, 5.695], [0.382, 2.208, 9.038], [5.477, 7.667, 9.206], [9.401, 7.14, 5.638], [5.075, 1.674, 7.961], [0.551, 6.961, 19.625], [9.301, 9.824, 23.139], [4.033, 1.393, 19.84], [0.784, 1.964, 12.182], [5.801, 8.361, 21.746], [9.138, 5.901, 19.36], [2.301, 0.584, 21.559], [2.302, 3.109, 21.748], [7.552, 0.618, 23.515], [9.382, 5.749, 16.043], [2.064, 1.309, 17.463], [9.588, 4.745, 17.862], [7.55, 7.242, 22.036], [4.049, 5.869, 23.507], [8.161, 3.947, 15.879], [7.341, 3.201, 17.651], [2.302, 9.826, 23.141], [4.052, 8.677, 23.567], [9.299, 0.578, 21.556], [7.278, 8.41, 18.186], [10.459, 9.868, 18.252], [7.476, 7.098, 19.909], [1.397, 4.218, 19.069], [2.777, 3.692, 16.176], [5.939, 0.611, 19.449], [4.051, 0.618, 23.511], [2.301, 8.359, 21.748], [0.331, 7.288, 16.011], [5.802, 5.835, 21.554], [2.444, 5.75, 19.441], [4.051, 1.994, 22.04], [9.301, 3.104, 21.751], [5.801, 4.578, 23.136], [7.548, 3.428, 23.566], [4.05, 7.245, 22.038], [9.283, 0.751, 19.274], [7.55, 8.676, 23.563], [4.027, 8.531, 17.278], [7.745, 9.877, 19.425], [0.552, 3.425, 23.566], [7.323, 4.658, 19.081], [5.802, 9.827, 23.139], [9.303, 8.356, 21.748], [0.548, 5.866, 23.516], [0.871, 8.155, 17.793], [5.396, 9.387, 18.552], [9.304, 5.828, 21.555], [2.265, 0.596, 19.324], [2.295, 5.833, 21.557], [4.052, 3.428, 23.566], [7.555, 1.881, 19.924], [1.288, 0.391, 15.655], [0.551, 7.239, 22.041], [8.992, 7.239, 17.833], [5.671, 5.867, 19.456], [2.254, 9.098, 16.323], [0.552, 8.675, 23.567], [7.55, 5.869, 23.507], [5.027, 10.024, 16.0], [2.301, 4.577, 23.139], [7.55, 1.991, 22.041], [5.703, 7.006, 17.722], [4.164, 4.779, 18.794], [0.552, 1.99, 22.04], [5.801, 3.111, 21.745], [6.479, 2.196, 12.424], [5.683, 3.846, 16.652], [0.552, 1.574, 19.906], [5.804, 0.585, 21.559], [9.301, 4.576, 23.14], [0.549, 0.616, 23.511], [4.488, 3.024, 14.088], [9.146, 8.403, 14.012], [8.079, 8.243, 12.106], [0.666, 3.235, 17.328], [4.098, 7.039, 20.026], [5.653, 7.643, 13.816], [0.301, 4.544, 15.371], [8.104, 6.743, 14.893], [2.629, 6.821, 17.685], [9.107, 2.007, 17.753], [10.516, 1.907, 15.216], [8.527, 2.457, 14.517], [7.632, 9.528, 16.593], [2.66, 1.282, 14.725], [4.163, 5.298, 16.57], [1.894, 3.441, 14.242], [2.594, 9.226, 18.76], [2.236, 5.555, 13.271], [2.016, 7.811, 14.434], [6.01, 1.646, 17.803], [4.457, 2.01, 16.07]]}, "notes_on_the_results": {"known_limit": "Where our DFT code holds a lanthanide's 4f shell in the core, it uses pslibrary's PAW files with an added f projector. That projector was set by agreement with VASP, so a repeat in VASP isn't wholly independent. "}, "run_times": ["melt and quench of 2 cells with the learned potential PET-MAD, 64 runs (164 atoms): 2,912 to 4,964 s each on 4 vCPUs (AMD EPYC, Intel Xeon).", "r²SCAN relaxation in our DFT code, 128 runs (164 atoms): 131 to 1,145 s each on 16 vCPUs (AMD EPYC, Intel Xeon).", "HSE06 single point in our DFT code, 4 runs (164 atoms): 548 to 1,209 s each on 16 vCPUs (AMD EPYC, Intel Xeon)."]}